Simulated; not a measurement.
{"formula": "Ti2BC", "space_group": "Cmcm", "property": "Bader charges", "method": {"name": "r²SCAN, with Bader's analysis of the density", "program": "our DFT code", "known_error": "In our tests on over 100 crystals, our DFT code's and VASP's mean charges of an element differed by 0.01 e in the median, and by about 0.3 e at most, in perchlorates, where our DFT code's match a calculation with all the electrons."}, "notes": ["Sites are numbered by element in the order of the structure's list, and are given only where an element's atoms differ by 0.05 e or more.", "A Bader charge is not an oxidation state: in a salt it's usually smaller, and in an alloy it also counts how the atoms share the space.", "Our own script averages the atoms' charges, and gives any maximum of the density on a bond between two like atoms of a non-metal or metalloid to those atoms.", "Electrons between the atoms, as in an electride, count as an atom's unless the density has a maximum there."], "values": {"mean_charges_e": {"Ti": 1.62, "B": -1.28, "C": -1.96}, "charges_of_unlike_sites_e": {"Ti1": 1.53, "Ti2": 1.71}, "mean_basin_volumes_Å3": {"Ti": 8.7, "B": 11.4, "C": 13.2}}, "structure": {"cell": {"a": 3.166, "b": 17.497, "c": 3.04}, "sites": [["Ti", "4c", 0, 0.0701, 0.25], ["Ti", "4c", 0, 0.3084, 0.25], ["B", "4c", 0, 0.4726, 0.25], ["C", "4c", 0, 0.1885, 0.25]], "relaxed_in": "r²SCAN", "starting_structure": "a calculated one from the Alexandria database"}, "ground_state": {"method": "r²SCAN", "program": "our DFT code", "energy_above_hull_meV_per_atom": 34, "magnetic_order": "none"}, "run_times": {"this_property": ["Our DFT code, r²SCAN single point with Bader charges (8 atoms, 1,056 k-points): 23 s on 4 vCPUs (AMD EPYC)."]}}